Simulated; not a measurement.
{"formula": "CsHgF3", "space_group": "Pm-3m", "property": "surface energy and band edges", "of": {"face": "(1 0 0)", "termination": "half a plane of CsF, with HgF2 at 2.29 Å beneath it as cut"}, "method": {"name": "r²SCAN on a slab, with HSE06 for the band edges that are marked so", "program": "dft", "known_error": "In our tests on ten faces, ionisation energies were on average 0.4 eV off in HSE06 and 0.8 in r²SCAN, and up to 1.1 and 1.7 too low (MgO), and seven faces' affinities 0.3 and 0.4 eV off on average, and up to 0.9 and 1.2; the surface energy is untested."}, "notes": ["The cut leaves half of one plane on each side, and a face that ends in a whole plane can have very different values.", "The cut breaks 28.5 Cs–F (3.24 Å) and 4.8 Hg–F (2.29 Å) bonds per nm², for the two new faces together.", "The slab is bare and stoichiometric. A learned potential (PET-OMat) chose its cut and starting positions, from which r²SCAN relaxed it, with its middle held. A reconstruction may have been missed.", "The remaining notes are on the crystal's structure and ground state.", "The gap of a halide in r²SCAN is typically 25 to 35% too narrow, by our tests.", "With spin–orbit coupling a gap in r²SCAN is usually too narrow, so it needn't be nearer the real one than the gap without."], "structure": {"cell": {"a": 4.586}, "sites": [["Cs", "1a", 0, 0, 0], ["Hg", "1b", 0.5, 0.5, 0.5], ["F", "3c", 0, 0.5, 0.5]], "relaxed_in": "r²SCAN", "starting_structure": "a measured one from the Crystallography Open Database", "slab": {"atoms": 50, "thickness_A": 22.9, "surface_cell": {"a": 4.59, "b": 9.17, "gamma": 90.0}}}, "values": {"surface_energy_J_per_m2": 0.39, "ionisation_energy_eV": 5.43, "electron_affinity_eV": 4.21, "ionisation_energy_hse06_eV": 6.26, "electron_affinity_hse06_eV": 3.83, "gap_at_face_eV": 1.23, "tensile_surface_stress_averaged_over_directions_N_per_m": -0.2, "outer_atoms_move_out_from_slab_middle_A": {"Cs": -0.19, "F": -0.15}}, "ground_state": {"method": "r²SCAN", "program": "dft", "energy_above_hull_meV_per_atom": 0, "magnetic_order": "none"}, "notes_on_the_results": {"notes": ["The values leave out spin–orbit coupling, which takes the crystal's gap from 1.23 to 1.11 eV, and can move both band edges.", "Another cut of this face gives 0.29 J/m², as the mean of its two sides."]}, "run_times": {"this_property": ["The learned potential PET-OMat, first guess at the structure, which DFT may not use (5 atoms): 10 s on 4 vCPUs (AMD EPYC).", "The learned potential PET-OMat, screening and relaxations of candidate slabs, 3 runs (at most 128 atoms): from 41 s (1 face) to 3.2 min (7 faces) on 16 vCPUs (Intel Xeon), summing to 5.0 min.", "r²SCAN single point, 8 runs (cell with vacuum): from 18 s (50 atoms, 16 k-points) to 52 s (90 atoms, 6 k-points) on 16 vCPUs (AMD EPYC), summing to 3.8 min.", "r²SCAN single point, 9 runs: from 5 s (5 atoms, 160 k-points) to 75 s (30 atoms, 15 k-points, cell with vacuum) on 4 vCPUs, summing to 4.3 min.", "r²SCAN relaxation in a fixed cell, 8 runs (cell with vacuum): from 16 s (25 atoms, 12 k-points, 5 steps) to 80 s (90 atoms, 4 k-points, 6 steps) on 16 vCPUs (AMD EPYC), summing to 4.4 min.", "r²SCAN single point with band energies, 4 runs (cell with vacuum): from 44 s (50 atoms, 15 k-points, bands at 18 k-points) to 2.4 min (90 atoms, 6 k-points, bands at 12 k-points) on 16 vCPUs (AMD EPYC), summing to 4.9 min.", "r²SCAN single point with band energies, 2 runs (5 atoms, bands at 1 k-point): 4 s (5×5×5 k-mesh) and 5 s (256 k-points) on 4 vCPUs (AMD EPYC).", "HSE06 single point (5 atoms, 256 k-points): 8 s on 16 vCPUs (AMD EPYC).", "HSE06 single point, 4 runs (cell with vacuum): from 23 s (30 atoms, 4 k-points) to 2.6 min (60 atoms, 4 k-points) on 16 vCPUs (AMD EPYC), summing to 4.3 min.", "Together these used 6.3 vCPU-hours.", "These runs were for 4 cuts of its faces together."]}}